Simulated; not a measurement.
{"formula": "LaIr3B2", "space_group": "P6/mmm", "property": "orbital make-up of the electronic states", "method": {"name": "r²SCAN, with Löwdin's projections of the states", "program": "our DFT code", "known_error": "In our tests on 61 crystals, our DFT code and VASP agreed within 0.05 eV on a centre and 1 point on a share nine times in ten, but another choice of orbitals often changes a share by 10 to 60% of itself, and typically moves a centre by 0.1 eV, or by 0.3 for an early metal's d and 0.7 for a metal's p."}, "notes": ["Our DFT code projects the states on free atoms' orbitals, made orthogonal by Löwdin's method, and our own script averages over energy, so counts and shares are approximate.", "A shell's centre is the mean energy of the middle 80% of its filled states, over all its element's atoms, and its marks are the means around their 10% and 90% points. Its count includes its share of the bonds, so a formally empty shell has one too.", "Energies are from the Fermi level, and states are counted down to −12 eV, or −17 for La 5d and B 2p. A shell may have gaps between its marks, so its centre is a mean and needn't be a level. Weight in a distant band can pull a mark far out, and the centre too.", "Densities of states are of both spins, and are converged to about 5%, except beside narrow peaks and in dips. Those at the Fermi level are averaged over about 0.1 eV, so beside a steep edge they take in its tail.", "The rest of the states lies in shells that aren't named, such as most elements' outer s, or in no orbital, as between the atoms. Most metals' empty p shells aren't projected on, so their neighbours' counts and shares take in part of that weight.", "The d shell of La is wide enough to take in part of the neighbours' states, so its weight in the filled states and at the Fermi level can be too high.", "The f shell of La is empty in the free atom, so its count is mixed in from other states, and its weight in the filled states and at the Fermi level depends much on the projection.", "These states are calculated without spin–orbit coupling, which would split Ir 5d."], "structure": {"cell": {"a": 5.567, "c": 3.104}, "sites": [["La", "1a", 0, 0, 0], ["Ir", "3g", 0.5, 0, 0.5], ["B", "2c", "1/3", "2/3", 0]], "relaxed_in": "r²SCAN", "starting_structure": "a measured one from the Crystallography Open Database"}, "values": {"filled_shells": {"La 5d": {"electrons_per_atom": 2.2, "centre_eV": -3.61, "lower_mark_eV": -8.2, "upper_mark_eV": -0.8}, "La 4f": {"electrons_per_atom": 0.3, "centre_eV": -2.44, "lower_mark_eV": -5.4, "upper_mark_eV": -0.6}, "Ir 5d": {"electrons_per_atom": 7.8, "centre_eV": -3.66, "lower_mark_eV": -6.8, "upper_mark_eV": -1.5}, "B 2p": {"electrons_per_atom": 2.5, "centre_eV": -4.91, "lower_mark_eV": -7.9, "upper_mark_eV": -1.5}}, "states_at_the_fermi_level_per_eV_per_atom": 0.31, "mean_states_per_eV_per_atom_in_ranges_from_the_fermi_level": {"−1.5 to 0 eV": 0.38, "−0.3 to 0 eV": 0.32, "0 to 0.3 eV": 0.37, "0 to 1.5 eV": 0.36}, "shares_at_the_fermi_level_percent": {"Ir 5d": 61, "B 2p": 15, "La 5d": 8, "La 4f": 3, "the rest": 12}, "states_at_the_fermi_level_per_eV_per_atom_of_its_element": {"La 5d": 0.16, "La 4f": 0.055, "Ir 5d": 0.38, "B 2p": 0.14}}, "ground_state": {"method": "r²SCAN", "program": "our DFT code", "energy_above_hull_meV_per_atom": 41, "magnetic_order": "none"}, "notes_on_the_results": {"notes": ["Within 1.5 eV of the Fermi level the density of states, per eV and atom and averaged over about 0.1 eV, is highest (0.72) at the lower end of that range. Within 1.5 eV of the Fermi level it is lowest (0.24) at −0.75 eV."]}, "run_times": {"this_property": ["Our DFT code, r²SCAN single point with density of states (6 atoms, 704 k-points, 4,116-point k-mesh for the density of states): 28 s on 4 vCPUs (AMD EPYC)."]}}